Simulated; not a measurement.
{"formula": "Ba4BiI3", "space_group": "P2/c", "property": "orbital make-up of the electronic states", "method": {"name": "r²SCAN+rVV10, with Löwdin's projections of the states", "program": "our DFT code", "known_error": "In our tests on 61 crystals, our DFT code and VASP agreed within 0.05 eV on a centre and 1 point on a share nine times in ten, but another choice of orbitals often changes a share by 10 to 60% of itself, and typically moves a centre by 0.1 eV, or by 0.3 for an early metal's d and 0.7 for a metal's p."}, "notes": ["Our DFT code projects the states on free atoms' orbitals, made orthogonal by Löwdin's method, and our own script averages over energy, so counts and shares are approximate.", "A shell's centre is the mean energy of the middle 80% of its filled states, over all its element's atoms, and its marks are the means around their 10% and 90% points. Its count includes its share of the bonds, so a formally empty shell has one too.", "Energies are from the Fermi level, and states are counted down to −17 eV. A shell may have gaps between its marks, so its centre is a mean and needn't be a level. Weight in a distant band can pull a mark far out, and the centre too.", "Densities of states are of both spins, and are converged to about 5%, except beside narrow peaks and in dips. Those at the Fermi level are averaged over about 0.1 eV, so beside a steep edge they take in its tail.", "The rest of the states lies in shells that aren't named, such as most elements' outer s, or in no orbital, as between the atoms. Most metals' empty p shells aren't projected on, so their neighbours' counts and shares take in part of that weight.", "The empty d shell of Ba is projected on for the shares, and not for the counts.", "The d shell of Ba is wide enough to take in part of the neighbours' states, so its weight at the Fermi level can be too high.", "These states are calculated without spin–orbit coupling, which would split Ba 5p, Bi 6p and I 5p."], "values": {"filled_shells": {"Ba 5p": {"electrons_per_atom": 6.0, "centre_eV": -15.08, "lower_mark_eV": -15.6, "upper_mark_eV": -14.6}, "Bi 6s": {"electrons_per_atom": 1.8, "centre_eV": -10.55, "lower_mark_eV": -11.4, "upper_mark_eV": -10.5}, "Bi 6p": {"electrons_per_atom": 5.0, "centre_eV": -2.08, "lower_mark_eV": -2.6, "upper_mark_eV": -1.8}, "I 5p": {"electrons_per_atom": 5.7, "centre_eV": -5.61, "lower_mark_eV": -6.1, "upper_mark_eV": -5.3}}, "states_at_the_fermi_level_per_eV_per_atom": 0.48, "mean_states_per_eV_per_atom_in_ranges_from_the_fermi_level": {"−1.5 to 0 eV": 0.17, "−0.3 to 0 eV": 0.42, "0 to 0.3 eV": 0.55, "0 to 1.5 eV": 0.83}, "shares_at_the_fermi_level_percent": {"Ba 5d": 85, "I 5p": 3, "Bi 6p": 2, "the rest": 10}, "states_at_the_fermi_level_per_eV_per_atom_of_its_element": {"Ba 5d": 0.82, "Bi 6s": 0.004, "Bi 6p": 0.094, "I 5p": 0.04}}, "structure": {"cell": {"a": 8.543, "b": 9.916, "c": 8.65, "beta": 109.52}, "sites": [["Ba", "4g", 0.2372, 0.1181, 0.4995], ["Ba", "4g", 0.2442, 0.3727, 0.9942], ["Bi", "2e", 0, 0.8696, 0.25], ["I", "2e", 0, 0.3742, 0.25], ["I", "2f", 0.5, 0.1278, 0.25], ["I", "2f", 0.5, 0.6259, 0.25]], "relaxed_in": "r²SCAN+rVV10", "starting_structure": "a calculated one from the Alexandria database"}, "ground_state": {"method": "r²SCAN+rVV10", "program": "our DFT code", "energy_above_hull_meV_per_atom": 4, "magnetic_order": "none"}, "notes_on_the_results": {"notes": ["Within 1.5 eV of the Fermi level the density of states, per eV and atom and averaged over about 0.1 eV, is highest (1.17) at the upper end of that range. Unaveraged, it is under 0.002, as in a gap or a very light band, from about −1.76 to −0.96 eV."]}, "run_times": {"this_property": ["Our DFT code, r²SCAN+rVV10 single point with density of states, 2 runs (16 atoms, 100 k-points, 448-point k-mesh for the density of states): 3.2 to 3.9 min each on 16 vCPUs (Intel Xeon).", "Of these, the runs added for the analysis of the shells (methods run: r²SCAN+rVV10) used 52 vCPU-minutes.", "Of these, the runs added for the analysis of the Fermi level (methods run: r²SCAN+rVV10) used 62 vCPU-minutes.", "A calculation may also rest on runs that weren't added for it."]}}